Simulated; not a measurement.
{"formula": "Nb2MoSe2S4", "space_group": "Cm", "property": "magnetic ground state among collinear orders", "method": {"name": "r²SCAN+rVV10", "program": "dft", "known_error": "On metals with no moment on V to Ni or in an f shell in our tests, it told rightly whether a magnet has a net moment or is an antiferromagnet in 4 of 7, gave moments to 7 of 18 that have no magnetic order, and made weak magnets' moments several times too large. Its competing phases and elements may have used any of our builds. Put on one zero, their energies agreed within 0.13 meV per atom in nine of ten, but about one magnetic run in fifty ended in another state."}, "notes": ["The moments are spins alone, and a site's is that within a sphere whose radius is about 0.4 of its atom's shortest bond.", "A label such as Nb2 counts that element's sites, in the structure's order."], "caution": "Some of these results are doubtful; see the notes after them.", "values": {"magnetic_order": "antiferromagnetic", "kind_of_order_is_decided_in_this_method": true, "net_moment_μB_per_formula_unit": 0.0, "site_moments_μB": {"Nb2": [0.41, -0.41, 0.12, -0.12], "Nb1": [0.42, -0.42, 0.12, -0.12]}, "list_of_orders_from_another_structure_or_filling": [{"order": "parallel spins (0.4 μB on Nb)", "energy_meV_per_magnetic_atom": 0}, {"order": "spins opposed in none of the Nb2–Nb2 pairs at 5.77 Å, none of the Nb1–Nb2 pairs at 6.50 Å and all at 12.78 Å (0.4 μB on Nb)", "energy_meV_per_magnetic_atom": 0.1}, {"order": "spins opposed in none of the Nb2–Nb2 pairs at 5.77 Å, all of the Nb1–Nb2 pairs at 6.50 Å and all at 12.78 Å (0.4 μB on Nb)", "energy_meV_per_magnetic_atom": 6.1}]}, "structure": {"cell": {"a": 5.771, "b": 3.328, "c": 18.847, "beta": 95.9}, "sites": [["Nb", "2a", 0, 0, 0], ["Nb", "2a", 0.4358, 0, 0.3295], ["Mo", "2a", 0.2168, 0, 0.6629], ["Se", "2a", 0.8541, 0, 0.5751], ["Se", "2a", 0.9131, 0, 0.7507], ["S", "2a", 0.0761, 0, 0.2462], ["S", "2a", 0.1318, 0, 0.4129], ["S", "2a", 0.304, 0, 0.9165], ["S", "2a", 0.3597, 0, 0.0832]], "relaxed_in": "r²SCAN+rVV10", "starting_structure": "a calculated one from the Alexandria database"}, "ground_state": {"method": "r²SCAN+rVV10", "program": "dft", "energy_above_hull_meV_per_atom": 12}, "notes_on_the_results": {"notes": ["By their coarse meshes of k-points, the list's energies can be several meV off.", "The runs in the list of orders had another structure, spin state or filling of the orbitals than the ground state, so their energies don't measure the coupling of its spins.", "The crystal's structure is within 0.1 Å of space group R3m.", "The crystal's relaxation began in space group P3m1 with 9 atoms in the primitive cell, and didn't keep that symmetry.", "Spins are parallel out to 3.33 Å, and opposed in all of the Nb1–Nb1 pairs at 5.77 Å and in all of the Nb2–Nb2 pairs at 5.77 Å. DFT often gives a metal weak moments that the real one lacks, so this one's may not be real.", "This is the lowest state found from 24 collinear starts. The list's distances and energies, per magnetic atom, are from rougher runs with fewer k-points, on one structure from earlier in the search, far from the final one. The order that ends lowest has all of Nb2–Nb2 at 5.77 Å, all of Nb1–Nb2 at 6.50 Å and none at 12.78 Å opposed. With the two compared states relaxed and with the full k-points, this state lies 5.6 meV per magnetic atom below parallel spins. The list leaves out further states, from +11.6 up. The atoms that count as magnetic here are half of the Nb.", "Parallel spins gain 90 meV per magnetic atom by a distortion that changes the crystal's symmetry, to which an opposed order led, and the comparison allows for that."]}}